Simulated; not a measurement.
{"material": "amorphous SiO₂/largely crystalline HfO₂ with an oxide layer of 75% Ag and 25% Be", "family": "dipole layers between amorphous silica and largely crystalline hafnia", "design": {"dopant": "Be", "codopant": "Ag", "share": 75}, "added_cations_1e14_per_cm2": {"Ag": 5.44, "Be": 1.81}, "method": "Learned potentials made this structure. NEP89 quenched the two films, and PET-MAD relaxed them, and then, with every mass set to 25 u, melted the middle of the stack at 5000 K, held it at 3200 K for 4.5 ps, cooled it to 1400 K in 9 ps and then to 100 K, and relaxed it. r²SCAN at 500 eV (PAW, Γ point, dipole correction) then relaxed it for up to 12 steps, towards 0.12 eV/Å. Atoms tagged 0 stayed where the potentials put them, and those tagged 2 moved as one body. The undoped stacks' and crystalline oxides' values were calculated beforehand in the DFT code, with the same PAW files. A threshold shift is the vacuum step of a blank, which is the same stack with a layer of HfO₂, less this stack's.", "check_against_measurements": "This method missed its check: for six elements, differences between mean shifts were 0.32 V off, where 0.25 was allowed and predicting no change gives 0.44. That supports a large change's direction, and not its size. The other quantities are unchecked. No measured shift was compared for Ag. No measured shift was compared for Be.", "limits": "There is no silicon channel, gate metal or fixed charge, and the layer was put at the interface by hand. The potentials have no explicit long-range electrostatics. PET-MAD's energies favour large dipoles more than r²SCAN's do, so it probably exaggerates differences between layers. The slab's free faces can set its gap. The melt's height is fixed by an assumed volume for each oxide, which the added thickness mostly repeats.", "note": "This is one small glass. Its step scatters from glass to glass by 0.6 to 1.2 V, depending on the layer, so only the mean of many is a prediction. A state's shares are as the DFT code divides it among the atoms, and another division would give other shares.", "zero_of_the_shifts": "The blank only adds HfO₂ to HfO₂, which should shift nothing, yet its vacuum step lies 0.26 ± 0.05 V from that of the stack with no layer, for an unknown cause. So the zero of these shifts is unsure by about that much, and those from the blank were mostly more negative than the measured ones.", "threshold_shift_of_all_cells_V": {"mean": -0.872, "standard_error": 0.078, "cells": 122, "mean_from_the_stack_with_no_layer": -0.612}, "r2SCAN": {"vacuum_step_hafnia_less_silica_eV": -1.5, "slab_gap_eV": 2.26, "highest_filled_state_shares": {"O": 0.37, "Si": 0.02, "Hf": 0.01, "Ag": 0.6, "Be": 0.0}, "lowest_empty_state_shares": {"O": 0.39, "Si": 0.03, "Hf": 0.05, "Ag": 0.53, "Be": 0.0}, "threshold_shift_V": -0.118, "largest_force_left_eV_per_angstrom": 0.107, "dopants": {"Ag": {"effective_coordination_number": 3.3, "oxygen_bond_angstrom": 2.315, "share_of_its_oxygens_on_Si": 0.79, "share_of_its_oxygens_on_Hf": 0.5}, "Be": {"effective_coordination_number": 3.36, "oxygen_bond_angstrom": 1.608, "share_of_its_oxygens_on_Si": 0.43, "share_of_its_oxygens_on_Hf": 0.71}}, "Si_O_Si_bridges": 42, "oxygens_on_one_Si": 12, "O_O_bonds": 0}, "structure_from_the_learned_potentials": {"cell_angstrom": [10.5, 10.5, 28.0], "elements": "O O O O O O Si Si O Si Si O Si Si O O O Si O O O O O Si O Si O O O O O O Si O O Si Si Si O Si O O O O Si O O O Si O O Si Si Si O Si O O O Si O Si O O O Si O O O Si O O O Hf O Hf O O Hf O O O O O Hf Hf O O O O O O Hf O Hf O O O O Hf O O O O O O Hf Hf Hf Hf O O Hf O O O Hf Hf O O O Hf O O O Hf Hf Hf O Hf O O O Hf Hf O O Hf O O O O O Hf Ag O Ag Ag Ag O Be O Ag O Be Ag O", "tags": "0100101101011100000011111000011001011101100101010000111000100011111111112112211222121222121121121111222111121211222221222121222221211211121121111111111111111", "positions_angstrom": [[6.141, 8.973, 7.352], [10.421, 3.184, 11.963], [9.391, 1.949, 9.111], [10.166, 5.298, 6.306], [0.849, 7.75, 9.925], [6.963, 2.756, 8.464], [8.339, 3.206, 9.231], [2.935, 0.245, 14.625], [1.742, 6.793, 5.533], [4.776, 8.596, 10.352], [8.683, 5.002, 6.912], [8.654, 0.36, 11.169], [8.804, 3.42, 12.252], [4.681, 1.625, 12.556], [5.403, 3.307, 6.506], [3.148, 7.397, 7.71], [1.824, 9.548, 8.035], [3.17, 6.574, 6.306], [3.683, 3.306, 8.484], [4.172, 9.455, 9.101], [6.429, 8.563, 10.45], [8.344, 2.067, 13.054], [8.862, 7.423, 10.939], [3.58, 3.319, 10.156], [4.349, 7.033, 10.11], [0.199, 6.823, 6.056], [8.494, 9.266, 6.628], [4.538, 7.1, 5.577], [6.724, 8.22, 5.056], [4.058, 2.055, 11.072], [1.998, 4.38, 13.043], [7.877, 6.436, 6.69], [0.592, 8.653, 8.622], [2.039, 3.709, 10.505], [10.077, 9.801, 9.105], [9.011, 0.406, 9.587], [10.482, 7.255, 11.235], [7.61, 8.427, 14.099], [7.638, 0.006, 8.866], [7.281, 7.423, 11.248], [8.653, 0.275, 17.248], [3.407, 5.007, 6.557], [8.854, 4.558, 8.485], [0.344, 5.655, 11.323], [5.357, 8.448, 5.995], [8.578, 4.741, 13.115], [4.016, 9.436, 6.337], [6.144, 0.92, 12.247], [8.147, 7.855, 5.846], [7.968, 3.675, 6.226], [6.979, 1.038, 6.518], [7.304, 10.127, 7.339], [1.951, 4.98, 14.589], [5.26, 5.731, 9.962], [8.002, 9.918, 13.519], [4.506, 4.257, 7.473], [0.11, 7.644, 7.458], [5.345, 5.358, 8.386], [6.921, 7.607, 12.843], [3.329, 9.028, 7.785], [9.567, 7.525, 5.078], [6.842, 2.643, 6.854], [8.066, 3.471, 10.802], [2.956, 4.0, 15.449], [4.113, 9.043, 11.708], [7.726, 0.651, 12.49], [4.566, 4.49, 10.721], [3.613, 0.566, 13.168], [6.669, 5.991, 10.733], [1.122, 4.305, 11.7], [0.421, 8.111, 12.483], [1.355, 10.482, 14.369], [10.396, 3.75, 22.942], [3.189, 9.632, 17.337], [3.366, 1.407, 15.641], [10.394, 10.441, 21.416], [5.145, 9.322, 21.129], [10.403, 8.006, 19.155], [5.149, 6.741, 18.892], [5.144, 6.6, 20.93], [5.145, 4.071, 21.12], [6.893, 3.751, 22.939], [3.576, 2.682, 18.913], [8.644, 9.326, 21.124], [5.178, 1.458, 18.666], [6.894, 5.189, 21.41], [10.397, 6.557, 22.882], [10.392, 1.307, 22.893], [6.84, 2.655, 18.481], [1.644, 9.321, 21.125], [10.443, 5.454, 19.183], [3.423, 5.479, 19.308], [1.644, 7.848, 22.514], [3.461, 9.363, 15.362], [3.26, 4.25, 17.515], [8.646, 4.076, 21.128], [1.428, 3.393, 18.013], [1.519, 0.351, 17.378], [10.37, 0.379, 19.311], [7.07, 9.448, 17.286], [5.152, 1.35, 20.932], [8.645, 6.603, 20.927], [3.392, 8.997, 22.944], [6.877, 0.181, 19.271], [3.37, 0.213, 19.224], [7.274, 4.338, 15.377], [6.67, 4.305, 17.243], [1.645, 2.602, 22.518], [8.688, 6.774, 18.709], [5.144, 7.85, 22.516], [2.569, 6.472, 14.545], [3.605, 8.008, 18.529], [10.397, 5.187, 21.41], [3.395, 6.554, 22.886], [1.649, 6.598, 20.928], [10.393, 8.998, 22.941], [3.394, 10.435, 21.415], [10.38, 9.485, 17.766], [6.894, 6.557, 22.885], [6.895, 8.999, 22.942], [8.646, 1.355, 20.933], [1.777, 1.628, 18.88], [1.646, 4.069, 21.124], [1.479, 8.375, 17.202], [3.396, 3.748, 22.941], [3.396, 5.187, 21.411], [8.644, 7.853, 22.512], [5.146, 2.603, 22.515], [3.397, 1.306, 22.885], [8.535, 1.531, 18.852], [1.641, 1.348, 20.935], [6.894, 5.437, 19.209], [5.201, 10.4, 17.338], [6.895, 10.441, 21.417], [8.942, 5.474, 15.041], [1.972, 5.768, 17.205], [8.798, 7.407, 14.564], [8.645, 2.603, 22.519], [6.661, 8.675, 15.412], [0.357, 4.959, 15.012], [6.899, 1.308, 22.893], [8.53, 5.575, 17.111], [4.985, 3.083, 16.77], [1.694, 6.891, 18.716], [0.813, 8.184, 14.745], [8.818, 8.27, 17.261], [3.408, 7.531, 12.96], [6.102, 4.526, 13.276], [0.55, 1.429, 13.141], [4.784, 2.765, 13.712], [4.108, 2.744, 15.26], [9.512, 3.072, 18.364], [4.608, 7.216, 15.449], [5.085, 5.634, 17.204], [0.095, 4.106, 18.37], [1.902, 9.69, 11.888], [6.737, 7.952, 18.59]]}, "structure_after_r2SCAN": {"cell_angstrom": [10.5, 10.5, 28.0], "elements": "O O O O O O Si Si O Si Si O Si Si O O O Si O O O O O Si O Si O O O O O O Si O O Si Si Si O Si O O O O Si O O O Si O O Si Si Si O Si O O O Si O Si O O O Si O O O Si O O O Hf O Hf O O Hf O O O O O Hf Hf O O O O O O Hf O Hf O O O O Hf O O O O O O Hf Hf Hf Hf O O Hf O O O Hf Hf O O O Hf O O O Hf Hf Hf O Hf O O O Hf Hf O O Hf O O O O O Hf Ag O Ag Ag Ag O Be O Ag O Be Ag O", "tags": "0100101101011100000011111000011001011101100101010000111000100011111111112112211222121222121121121111222111121211222221222121222221211211121121111111111111111", "positions_angstrom": [[6.141, 8.973, 7.352], [10.39, 3.161, 11.876], [9.391, 1.949, 9.111], [10.166, 5.298, 6.306], [0.88, 7.745, 9.91], [6.963, 2.756, 8.464], [8.336, 3.202, 9.224], [3.006, 0.284, 14.447], [1.742, 6.793, 5.533], [4.829, 8.62, 10.332], [8.683, 5.002, 6.912], [8.7, 0.38, 11.161], [8.792, 3.439, 12.209], [4.775, 1.689, 12.476], [5.403, 3.307, 6.506], [3.148, 7.397, 7.71], [1.824, 9.548, 8.035], [3.17, 6.574, 6.306], [3.683, 3.306, 8.484], [4.172, 9.455, 9.101], [6.48, 8.555, 10.382], [8.356, 2.107, 13.055], [8.898, 7.374, 10.895], [3.586, 3.333, 10.133], [4.362, 7.074, 10.084], [0.199, 6.823, 6.056], [8.494, 9.266, 6.628], [4.538, 7.1, 5.577], [6.724, 8.22, 5.056], [4.199, 2.103, 10.985], [2.015, 4.247, 12.958], [7.877, 6.436, 6.69], [0.592, 8.653, 8.622], [2.017, 3.597, 10.446], [10.077, 9.801, 9.105], [9.017, 0.41, 9.576], [10.516, 7.219, 11.209], [7.663, 8.464, 14.029], [7.638, 0.006, 8.866], [7.316, 7.414, 11.197], [8.736, 0.535, 17.024], [3.407, 5.007, 6.557], [8.854, 4.558, 8.485], [0.41, 5.626, 11.265], [5.357, 8.448, 5.995], [8.615, 4.798, 13.011], [4.016, 9.436, 6.337], [6.204, 0.923, 12.201], [8.147, 7.855, 5.846], [7.968, 3.675, 6.226], [6.979, 1.038, 6.518], [7.304, 10.127, 7.339], [2.001, 4.941, 14.453], [5.242, 5.754, 9.956], [8.085, 9.957, 13.491], [4.506, 4.257, 7.473], [0.11, 7.644, 7.458], [5.345, 5.358, 8.386], [6.955, 7.649, 12.784], [3.329, 9.028, 7.785], [9.567, 7.525, 5.078], [6.842, 2.643, 6.854], [8.013, 3.456, 10.785], [3.035, 4.02, 15.344], [4.197, 9.078, 11.7], [7.778, 0.685, 12.473], [4.465, 4.573, 10.718], [3.636, 0.669, 13.009], [6.656, 5.986, 10.726], [1.121, 4.238, 11.625], [0.454, 8.067, 12.462], [1.423, 10.519, 14.257], [10.489, 4.077, 22.71], [3.295, 9.916, 17.096], [3.469, 1.4, 15.527], [10.488, 10.767, 21.185], [5.238, 9.649, 20.898], [10.5, 8.296, 18.943], [5.236, 7.008, 18.657], [5.237, 6.927, 20.699], [5.238, 4.397, 20.889], [6.986, 4.078, 22.708], [3.64, 2.961, 18.753], [8.738, 9.652, 20.892], [5.251, 1.748, 18.409], [6.988, 5.516, 21.179], [10.49, 6.883, 22.65], [10.486, 1.634, 22.662], [6.922, 2.945, 18.409], [1.737, 9.647, 20.893], [10.532, 5.734, 18.944], [3.514, 5.777, 19.094], [1.737, 8.175, 22.282], [3.58, 9.415, 15.166], [3.359, 4.485, 17.357], [8.739, 4.402, 20.896], [1.495, 3.664, 17.845], [1.59, 0.602, 17.174], [10.455, 0.681, 19.085], [7.154, 9.707, 17.099], [5.246, 1.676, 20.701], [8.738, 6.929, 20.696], [3.485, 9.323, 22.712], [6.982, 0.455, 19.032], [3.464, 0.502, 18.985], [7.394, 4.377, 15.277], [6.808, 4.525, 17.133], [1.738, 2.928, 22.287], [8.775, 7.064, 18.491], [5.237, 8.176, 22.285], [2.612, 6.42, 14.335], [3.719, 8.282, 18.281], [10.49, 5.514, 21.179], [3.488, 6.88, 22.654], [1.742, 6.924, 20.696], [10.486, 9.324, 22.709], [3.488, 10.761, 21.184], [10.47, 9.751, 17.543], [6.987, 6.884, 22.653], [6.988, 9.325, 22.711], [8.739, 1.682, 20.701], [1.848, 1.888, 18.659], [1.74, 4.395, 20.892], [1.568, 8.628, 16.983], [3.489, 4.074, 22.709], [3.489, 5.513, 21.179], [8.737, 8.179, 22.281], [5.239, 2.93, 22.283], [3.49, 1.632, 22.654], [8.633, 1.807, 18.614], [1.734, 1.675, 20.704], [6.984, 5.73, 19.014], [5.307, 10.637, 17.122], [6.988, 10.767, 21.186], [9.035, 5.52, 14.902], [2.083, 6.004, 16.989], [8.853, 7.446, 14.465], [8.738, 2.929, 22.288], [6.698, 8.743, 15.316], [0.428, 4.926, 14.929], [6.992, 1.635, 22.661], [8.578, 5.813, 16.934], [5.085, 3.177, 16.67], [1.794, 7.162, 18.474], [0.92, 8.144, 14.692], [8.912, 8.529, 17.051], [3.433, 7.48, 12.784], [6.002, 4.78, 13.358], [0.545, 1.421, 13.04], [4.889, 2.81, 13.649], [4.193, 2.774, 15.176], [9.538, 3.378, 18.051], [4.728, 7.272, 15.143], [5.184, 5.8, 17.021], [0.155, 4.386, 18.118], [1.926, 9.669, 11.811], [6.832, 8.217, 18.4]]}, "run_times": ["melt and quench of 2 cells with the learned potential PET-MAD, 64 runs (157 atoms): 2,013 to 5,368 s each on 4 vCPUs (AMD EPYC, Intel Xeon).", "r²SCAN relaxation, 124 runs (157 atoms): 107 to 749 s each on 16 vCPUs (AMD EPYC, Intel Xeon).", "HSE06 single point, 4 runs (157 atoms): 592 to 692 s each on 16 vCPUs (AMD EPYC)."]}